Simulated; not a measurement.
{"material": "amorphous SiO₂/largely crystalline HfO₂ with an oxide layer of 75% Dy and 25% Ca", "family": "dipole layers between amorphous silica and largely crystalline hafnia", "design": {"dopant": "Ca", "codopant": "Dy", "share": 75}, "added_cations_1e14_per_cm2": {"Ca": 1.81, "Dy": 5.44}, "method": "Learned potentials made this structure. NEP89 quenched the two films, and PET-MAD relaxed them, and then, with every mass set to 25 u, melted the middle of the stack at 5000 K, held it at 3200 K for 4.5 ps, cooled it to 1400 K in 9 ps and then to 100 K, and relaxed it. r²SCAN in our DFT code at 500 eV (PAW, Γ point, dipole correction) then relaxed it for up to 12 steps, towards 0.12 eV/Å. Atoms tagged 0 stayed where the potentials put them, and those tagged 2 moved as one body. The undoped stacks' and crystalline oxides' values were calculated beforehand in our DFT code, with the same PAW files. A threshold shift is the vacuum step of a blank, which is the same stack with a layer of HfO₂, less this stack's. The learned potential is poor for open 4f shells, so it melted Y in place of Dy, and only the DFT relaxation tells the two apart. There Dy is trivalent, with its 4f electrons held in the core, so their levels are left out of the gap.", "check_against_measurements": "This method missed its check: for six elements, differences between mean shifts were 0.32 V off, where 0.25 was allowed and predicting no change gives 0.44. That supports a large change's direction, and not its size. The other quantities are unchecked. No measured shift was compared for Ca. Measured with Dy alone, in other stacks: about −0.25 V from a 1 nm cap, of which an unknown share reached the interface (Van Elshocht et al., Journal of Vacuum Science and Technology B 27, 209, 2009).", "limits": "There is no silicon channel, gate metal or fixed charge, and the layer was put at the interface by hand. The potentials have no explicit long-range electrostatics. PET-MAD's energies favour large dipoles more than r²SCAN's do, so it probably exaggerates differences between layers. The slab's free faces can set its gap. The melt's height is fixed by an assumed volume for each oxide, which the added thickness mostly repeats.", "note": "This is one small glass. Its step scatters from glass to glass by 0.6 to 1.2 V, depending on the layer, so only the mean of many is a prediction. A state's shares are as our DFT code divides it among the atoms, and another division would give other shares.", "caution": "Some of these results are doubtful; see the notes after them.", "zero_of_the_shifts": "The blank only adds HfO₂ to HfO₂, which should shift nothing, yet its vacuum step lies 0.26 ± 0.05 V from that of the stack with no layer, for an unknown cause. So the zero of these shifts is unsure by about that much, and those from the blank were mostly more negative than the measured ones.", "threshold_shift_of_all_cells_V": {"mean": -0.595, "standard_error": 0.078, "cells": 128, "mean_from_the_stack_with_no_layer": -0.33}, "r2SCAN": {"vacuum_step_hafnia_less_silica_eV": 0.063, "slab_gap_eV": 3.875, "highest_filled_state_shares": {"O": 0.94, "Si": 0.01, "Hf": 0.02, "Dy": 0.03, "Ca": 0.0}, "lowest_empty_state_shares": {"O": 0.69, "Si": 0.25, "Hf": 0.0, "Dy": 0.02, "Ca": 0.04}, "threshold_shift_V": -1.069, "largest_force_left_eV_per_angstrom": 0.123, "dopants": {"Ca": {"effective_coordination_number": 4.69, "oxygen_bond_angstrom": 2.364, "share_of_its_oxygens_on_Si": 0.9, "share_of_its_oxygens_on_Hf": 0.0}, "Dy": {"effective_coordination_number": 4.84, "oxygen_bond_angstrom": 2.223, "share_of_its_oxygens_on_Si": 0.43, "share_of_its_oxygens_on_Hf": 0.57}}, "Si_O_Si_bridges": 42, "oxygens_on_one_Si": 12, "O_O_bonds": 0}, "structure_from_the_learned_potentials": {"cell_angstrom": [10.5, 10.5, 29.0], "elements": "O Si O Si O O O O O O Si O Si O O O O Si O Si O O O Si O O Si O O O O Si Si Si O O Si O Si O O O O O O O Si Si Si O Si O Si Si O Si O O O O Si O Si Si O O O O O O Si O O Hf O O Hf Hf Hf Hf O Hf O O Hf O Hf Hf Hf Hf O Hf O O O Hf O O Hf Hf O O O O O O O O O O O Hf Hf O O O O O Hf O Hf Hf O Hf Hf O O O Hf O O O O O O O Hf O O O O O O O O Dy O Ca O Dy Dy O O Dy O O Dy O O Dy Ca O O", "tags": "0111001110100100101001000110011000001110001100011101000001111011111110112112122221121222211112211221122221221212112122212112111222211211111212111111111111111111111", "positions_angstrom": [[3.092, 1.121, 7.572], [0.571, 7.069, 12.231], [5.433, 6.001, 9.672], [4.575, 0.103, 12.533], [2.183, 6.984, 5.78], [3.866, 6.94, 7.821], [1.517, 2.597, 8.867], [10.477, 7.143, 10.636], [1.404, 2.729, 11.401], [9.058, 6.115, 8.49], [1.92, 1.171, 11.616], [5.565, 9.463, 7.413], [1.804, 0.98, 8.537], [0.496, 4.794, 9.735], [3.583, 2.873, 5.758], [0.832, 9.074, 6.419], [8.083, 5.068, 12.188], [8.568, 6.41, 6.979], [1.911, 0.394, 10.07], [7.041, 9.083, 7.975], [3.903, 4.361, 8.055], [10.305, 8.198, 13.066], [1.005, 6.893, 8.092], [4.42, 4.039, 6.54], [9.868, 6.897, 6.09], [4.771, 7.122, 12.077], [3.407, 3.309, 16.355], [9.535, 0.22, 5.411], [8.294, 2.97, 8.04], [9.623, 2.598, 10.281], [3.474, 1.248, 12.144], [8.001, 0.454, 5.944], [0.483, 0.132, 6.146], [3.167, 1.306, 5.967], [6.786, 10.088, 5.206], [8.024, 4.979, 6.357], [3.543, 7.732, 12.997], [5.41, 4.621, 11.988], [6.912, 3.964, 11.84], [7.524, 7.674, 7.221], [7.779, 2.079, 5.765], [0.487, 0.898, 7.592], [7.087, 9.03, 9.592], [9.398, 3.529, 14.034], [7.997, 10.326, 7.473], [5.934, 3.531, 6.747], [3.774, 6.914, 6.177], [8.14, 2.548, 9.584], [0.656, 3.229, 10.046], [0.907, 0.541, 12.696], [7.532, 3.424, 6.689], [6.973, 2.722, 12.839], [3.947, 5.738, 8.928], [5.308, 9.598, 5.816], [4.627, 8.132, 5.465], [0.841, 7.464, 6.568], [4.285, 0.281, 5.399], [7.55, 1.09, 9.955], [5.11, 4.956, 19.963], [5.476, 10.378, 11.195], [7.019, 10.247, 10.715], [4.343, 5.45, 5.713], [0.012, 6.253, 9.252], [4.729, 5.82, 11.135], [7.14, 3.6, 10.281], [3.729, 7.297, 14.504], [2.169, 7.214, 12.319], [3.234, 5.586, 10.399], [7.948, 9.894, 11.966], [1.712, 0.873, 5.334], [9.229, 5.015, 13.44], [7.308, 8.272, 16.292], [3.692, 3.122, 21.788], [6.665, 8.392, 18.285], [6.7, 1.62, 16.238], [8.893, 8.368, 23.742], [1.248, 8.508, 18.322], [10.19, 3.117, 23.37], [2.278, 8.37, 22.269], [4.942, 3.118, 23.372], [6.413, 10.118, 21.98], [6.599, 1.341, 18.38], [7.944, 10.182, 18.099], [8.942, 6.617, 21.784], [9.234, 10.18, 19.68], [8.892, 1.37, 23.742], [10.189, 6.617, 23.37], [10.191, 10.117, 23.371], [7.526, 1.368, 22.266], [1.102, 5.043, 18.095], [2.556, 8.335, 20.105], [4.015, 3.069, 19.684], [5.111, 1.272, 19.859], [8.942, 10.116, 21.785], [3.644, 8.371, 23.746], [6.608, 4.871, 18.589], [9.07, 0.379, 14.699], [3.643, 4.874, 23.746], [2.277, 4.871, 22.27], [3.904, 6.63, 19.651], [2.648, 6.783, 17.987], [0.834, 4.868, 23.792], [3.643, 1.371, 23.745], [8.893, 4.869, 23.743], [1.164, 6.62, 21.981], [0.113, 10.17, 18.174], [8.943, 3.118, 21.784], [6.086, 8.367, 23.79], [8.609, 6.203, 14.346], [6.415, 3.117, 21.981], [0.399, 3.109, 18.205], [4.941, 10.117, 23.371], [1.36, 1.272, 18.306], [7.789, 8.365, 20.054], [6.085, 1.367, 23.793], [8.162, 3.189, 18.038], [1.164, 3.118, 21.983], [1.164, 10.12, 21.982], [7.528, 4.868, 22.267], [7.821, 1.417, 20.089], [2.276, 1.369, 22.271], [9.25, 6.688, 19.745], [0.092, 6.798, 18.177], [7.526, 8.368, 22.267], [4.009, 10.061, 19.599], [2.578, 4.781, 19.838], [5.392, 6.531, 17.933], [3.692, 10.119, 21.787], [4.94, 6.617, 23.37], [6.413, 6.617, 21.98], [3.693, 6.621, 21.786], [7.81, 4.848, 20.173], [4.828, 4.196, 16.067], [0.835, 8.368, 23.794], [7.974, 6.513, 18.147], [2.583, 1.428, 20.085], [9.346, 3.131, 19.7], [3.127, 2.598, 17.825], [10.327, 4.937, 19.822], [0.835, 1.367, 23.794], [10.345, 8.439, 19.939], [6.085, 4.867, 23.792], [5.616, 3.152, 18.361], [2.657, 10.072, 18.106], [3.626, 9.33, 12.854], [9.338, 6.985, 16.253], [10.207, 4.959, 16.526], [9.156, 1.438, 12.676], [10.381, 1.385, 19.898], [3.926, 6.225, 16.269], [5.554, 2.534, 14.613], [0.103, 5.573, 12.734], [5.094, 8.302, 19.745], [0.596, 10.172, 14.85], [0.802, 1.386, 16.265], [3.481, 2.259, 15.164], [7.168, 10.212, 15.396], [2.384, 4.586, 16.446], [5.466, 10.079, 17.98], [9.681, 2.895, 16.196], [8.253, 7.706, 12.389], [0.606, 8.438, 16.232], [5.516, 0.405, 13.829]]}, "structure_after_r2SCAN": {"cell_angstrom": [10.5, 10.5, 29.0], "elements": "O Si O Si O O O O O O Si O Si O O O O Si O Si O O O Si O O Si O O O O Si Si Si O O Si O Si O O O O O O O Si Si Si O Si O Si Si O Si O O O O Si O Si Si O O O O O O Si O O Hf O O Hf Hf Hf Hf O Hf O O Hf O Hf Hf Hf Hf O Hf O O O Hf O O Hf Hf O O O O O O O O O O O Hf Hf O O O O O Hf O Hf Hf O Hf Hf O O O Hf O O O O O O O Hf O O O O O O O O Dy O Ca O Dy Dy O O Dy O O Dy O O Dy Ca O O", "tags": "0111001110100100101001000110011000001110001100011101000001111011111110112112122221121222211112211221122221221212112122212112111222211211111212111111111111111111111", "positions_angstrom": [[3.092, 1.121, 7.572], [0.342, 7.141, 12.141], [5.373, 6.01, 9.769], [4.519, 0.141, 12.13], [2.183, 6.984, 5.78], [3.866, 6.94, 7.821], [1.499, 2.607, 8.856], [10.35, 7.252, 10.535], [1.342, 2.739, 11.372], [9.058, 6.115, 8.49], [1.882, 1.189, 11.528], [5.565, 9.463, 7.413], [1.804, 0.98, 8.537], [0.561, 4.866, 9.716], [3.583, 2.873, 5.758], [0.832, 9.074, 6.419], [7.939, 4.948, 11.813], [8.568, 6.41, 6.979], [1.876, 0.367, 10.026], [7.041, 9.083, 7.975], [3.903, 4.361, 8.055], [9.959, 8.154, 12.998], [1.005, 6.893, 8.092], [4.42, 4.039, 6.54], [9.868, 6.897, 6.09], [4.546, 6.888, 12.248], [3.096, 3.417, 15.814], [9.535, 0.22, 5.411], [8.294, 2.97, 8.04], [9.586, 2.799, 10.267], [3.45, 1.352, 11.935], [8.001, 0.454, 5.944], [0.483, 0.132, 6.146], [3.167, 1.306, 5.967], [6.786, 10.088, 5.206], [8.024, 4.979, 6.357], [3.334, 7.896, 12.787], [5.262, 4.431, 11.92], [6.771, 3.812, 11.634], [7.524, 7.674, 7.221], [7.779, 2.079, 5.765], [0.487, 0.898, 7.592], [7.123, 9.015, 9.588], [9.299, 3.477, 13.624], [7.997, 10.326, 7.473], [5.934, 3.531, 6.747], [3.774, 6.914, 6.177], [8.151, 2.516, 9.558], [0.654, 3.3, 10.02], [0.893, 0.474, 12.551], [7.532, 3.424, 6.689], [6.916, 2.571, 12.61], [3.947, 5.738, 8.928], [5.308, 9.598, 5.816], [4.627, 8.132, 5.465], [0.841, 7.464, 6.568], [4.285, 0.281, 5.399], [7.913, 0.98, 10.027], [4.909, 5.069, 19.405], [5.481, 10.683, 10.812], [7.03, 10.266, 10.679], [4.343, 5.45, 5.713], [-0.002, 6.287, 9.237], [4.577, 5.702, 11.18], [6.887, 3.368, 10.084], [3.418, 7.941, 14.361], [1.938, 7.315, 12.22], [3.145, 5.524, 10.348], [7.65, 9.81, 12.078], [1.712, 0.873, 5.334], [9.04, 4.959, 13.112], [7.156, 8.362, 15.711], [3.468, 3.232, 21.231], [6.449, 8.493, 17.708], [6.469, 1.7, 15.731], [8.669, 8.479, 23.186], [1.038, 8.6, 17.834], [9.965, 3.227, 22.814], [2.054, 8.48, 21.713], [4.717, 3.228, 22.815], [6.189, 10.228, 21.423], [6.361, 1.443, 17.836], [7.725, 10.289, 17.498], [8.718, 6.727, 21.228], [8.999, 10.282, 19.112], [8.668, 1.481, 23.185], [9.965, 6.727, 22.813], [9.967, 10.227, 22.814], [7.302, 1.478, 21.71], [0.867, 5.137, 17.576], [2.355, 8.435, 19.559], [3.815, 3.196, 19.147], [4.886, 1.383, 19.306], [8.717, 10.227, 21.228], [3.42, 8.481, 23.189], [6.397, 4.972, 18.022], [9.055, 0.632, 14.484], [3.419, 4.984, 23.19], [2.053, 4.981, 21.714], [3.693, 6.721, 19.114], [2.437, 6.858, 17.463], [0.61, 4.978, 23.236], [3.419, 1.481, 23.188], [8.669, 4.98, 23.186], [0.94, 6.73, 21.425], [-0.101, 10.284, 17.6], [8.719, 3.228, 21.227], [5.862, 8.477, 23.234], [8.255, 6.063, 13.987], [6.191, 3.227, 21.425], [0.157, 3.216, 17.742], [4.717, 10.227, 22.815], [1.152, 1.396, 17.873], [7.564, 8.488, 19.473], [5.861, 1.478, 23.236], [7.93, 3.294, 17.508], [0.94, 3.228, 21.426], [0.94, 10.23, 21.426], [7.304, 4.978, 21.71], [7.599, 1.512, 19.526], [2.052, 1.479, 21.714], [9.018, 6.788, 19.198], [-0.122, 6.889, 17.672], [7.302, 8.478, 21.71], [3.809, 10.156, 19.054], [2.362, 4.902, 19.327], [5.176, 6.617, 17.345], [3.468, 10.229, 21.23], [4.716, 6.727, 22.814], [6.189, 6.728, 21.423], [3.469, 6.731, 21.23], [7.587, 4.957, 19.613], [4.525, 4.274, 15.471], [0.611, 8.478, 23.238], [7.76, 6.618, 17.585], [2.383, 1.546, 19.564], [9.114, 3.241, 19.177], [2.869, 2.786, 17.329], [10.097, 5.048, 19.305], [0.611, 1.477, 23.238], [10.117, 8.558, 19.401], [5.861, 4.977, 23.236], [5.388, 3.261, 17.796], [2.436, 10.19, 17.583], [3.629, 9.297, 12.054], [9.164, 7.072, 15.737], [9.968, 5.029, 16.029], [9.17, 1.473, 12.442], [10.149, 1.47, 19.393], [3.683, 6.343, 15.751], [5.249, 2.532, 14.177], [-0.076, 5.605, 12.527], [4.889, 8.386, 19.172], [0.542, 10.319, 14.713], [0.72, 1.616, 15.862], [3.167, 2.289, 14.694], [7.111, 10.322, 14.859], [2.107, 4.717, 15.872], [5.241, 10.176, 17.451], [9.444, 2.907, 15.769], [7.934, 7.582, 12.23], [0.469, 8.453, 15.798], [5.315, 0.335, 13.505]]}, "notes_on_the_results": {"known_limit": "Where our DFT code holds a lanthanide's 4f shell in the core, it uses pslibrary's PAW files with an added f projector. That projector was set by agreement with VASP, so a repeat in VASP isn't wholly independent. "}, "run_times": ["melt and quench of 2 cells with the learned potential PET-MAD, 64 runs (163 atoms): 2,611 to 8,496 s each on 4 vCPUs (AMD EPYC, Intel Xeon).", "r²SCAN relaxation in our DFT code, 128 runs (163 atoms): 133 to 1,072 s each on 16 vCPUs (AMD EPYC, Intel Xeon).", "HSE06 single point in our DFT code, 4 runs (163 atoms): 507 to 1,267 s each on 16 vCPUs (AMD EPYC, Intel Xeon)."]}